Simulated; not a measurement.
{"material": "Ni₅Ga₃ on InGaAs₂(001)", "family": "metallic compounds on III–V and II–VI semiconductors", "design": {"semiconductor": "InGaAs2", "face": "(001)", "contact": "Ni5Ga3"}, "name": "Ni₅Ga₃ on InGaAs₂(001)", "semiconductor": "InGaAs2", "semiconductor_face": "(001)", "contact": "Ni5Ga3", "contact_structure": "relaxed from COD 1523251", "contact_space_group": "Cmmm", "spin": "none, so any magnetic order is left out", "terminating_element": null, "segregated_element": null, "method": "Periodic cells of alternating semiconductor and contact, each with two interfaces and its own orientation of the contact, which takes the strain. The learned potential PET-MAD chose each cell's endings and arrangement. Our DFT code then relaxed all but the semiconductor's middle in r²SCAN (PAW, 480 eV). A barrier joins r²SCAN's Fermi level to the bulk's HSE06 band edges through the electrostatic potential in that middle, with spin–orbit coupling in the valence edge. It and the interface energy are means of the cell's two interfaces. The interface energy is against the bulk semiconductor and the strained contact, whose strain energy is the learned potential's, at the chemical potentials given, which are in the middle of any range that is left free, and against the pure element for any added atoms. That with no reservoir has each cell at the potentials that favour it least, of those that the two crystals allow with the difference between the two mixed elements held as given. A relaxation has settled once its forces are under 0.12 eV/Å and the next step promises under 0.03 eV, or once they are under 0.35 eV/Å and two steps have gained under 0.03 eV.", "check_against_measurements": {"summary": "This method failed its comparison with measurements on such contacts. Against 47 published barriers of cleanly laid contacts on III–V crystals, nearly all pure metals and two on an antimony-covered face, it was 0.30 eV off (root mean square), and 0.19 eV too low on average. The difference between two contacts on one crystal was 0.22 eV off, which is worse than the 0.17 eV of predicting none, though the difference between two semiconductors under one metal did beat that. These compounds, the ordered alloys and interface energies are unchecked. So these values are this method's, and aren't known to be a real contact's.", "properties": {}}, "notes": ["arsenic's chemical potential is against its layers as r²SCAN relaxed them, which lie much further apart than in grey arsenic", "every interface is clean and at 0 K; the search lets the outer 3 to 4 Å of each crystal mix, which for a reactive metal can take up most or all of the contact, as that may be only 11 Å thick", "the search is short and can miss the lowest arrangement, and the barriers have no image lowering or band bending", "the k-mesh is shifted to leave out the zone's centre, so states at a band's very edge aren't sampled; a negative barrier means that the Fermi level lies in the band, and its size is rough", "VASP supplied the band edges' small steps from the k-mesh to the true extrema, and the spin–orbit shift", "the two mixed elements' chemical potentials differ as the energies of formation of InAs and GaAs do, or as nearly as the contact allows", "InGaAs₂ is an ordered crystal, which stands for the alloy with equal parts"], "caution": "Some of these results are doubtful; see the notes after them.", "electron_barrier_eV": 0.01, "hole_barrier_eV": 0.51, "hse06_band_gap_eV": 0.52, "interface_energy_J_per_m2": 1.0, "interface_energy_with_no_reservoir_J_per_m2": 1.07, "values_are": "means over the cells", "cells_without_a_result": 0, "barrier_standard_error_eV": 0.11, "barrier_standard_error_is": "from the difference between a cell's two interfaces", "chemical_potentials_against_the_elements_eV": {"In": -0.36, "Ga": -0.49, "As": -0.36, "Ni": -0.28}, "cells": [{"contact_face": "(110)", "contact_strains_percent": [-0.4, -6.3], "area_angstrom2": 103.5, "formula": "As48Ga76In24Ni92", "electron_barrier_eV": -0.02, "hole_barrier_eV": 0.54, "interface_energy_J_per_m2": 0.98, "rough_electron_barriers_at_the_semiconductors_upper_and_lower_faces_from_the_field_in_its_middle_eV": [-0.14, 0.1], "k_mesh": [4, 2, 1], "largest_force_eV_per_angstrom": 0.036, "relaxation_settled": true, "thickest_mixed_layer_angstrom": 0.7, "contact_atoms": 145, "contact_atoms_over_3.6_angstrom_from_the_semiconductors": 96, "structure_from_the_learned_potential": {"lattice_angstrom": [[4.154, 4.154, 0.0], [-12.462, 12.462, 0.0], [1.123, -2.737, 38.93]], "species": ["Ni", "Ni", "Ni", "Ni", "Ni", "Ni", "Ga", "Ga", "Ga", "Ga", "Ga", "Ga", "Ni", "Ni", "Ni", "Ni", "Ni", "Ni", "Ni", "Ni", "Ni", "Ni", "Ni", "Ni", "Ga", "Ga", "Ga", "Ga", "Ga", "Ga", "Ni", "Ni", "Ni", "Ni", "Ni", "Ni", "As", "As", "As", "Ni", "As", "As", "As", "In", "In", "In", "In", "In", "In", "As", "As", "As", "As", "As", "As", "Ga", "Ga", "Ga", "Ga", "Ga", "Ga", "As", "As", "As", "As", "As", "As", "In", "In", "In", "In", "In", "In", "As", "As", "As", "As", "As", "As", "Ga", "Ga", "Ga", "Ga", "Ga", "Ga", "As", "As", "As", "As", "As", "As", "In", "In", "In", "In", "In", "In", "As", "As", "As", "As", "As", "As", "Ga", "Ga", "Ga", "Ga", "Ga", "Ga", "As", "As", "As", "As", "As", "As", "In", "In", "In", "In", "In", "In", "As", "As", "As", "As", "As", "As", "Ga", "Ga", "Ga", "Ga", "Ni", "Ga", "Ga", "Ni", "Ni", "Ga", "Ni", "Ga", "Ni", "Ga", "Ga", "Ni", "Ni", "Ni", "Ni", "Ni", "Ni", "Ni", "Ni", "Ga", "Ga", "Ga", "Ga", "Ga", "Ga", "Ni", "Ni", "Ni", "Ni", "Ni", "Ni", "Ni", "Ni", "Ni", "Ni", "Ni", "Ni", "Ga", "Ga", "Ga", "Ga", "Ga", "Ga", "Ni", "Ni", "Ni", "Ni", "Ni", "Ni", "Ga", "Ga", "Ga", "Ga", "Ga", "Ga", "Ni", "Ni", "Ni", "Ni", "Ni", "Ni", "Ni", "Ni", "Ni", "Ni", "Ni", "Ni", "Ga", "Ga", "Ga", "Ga", "Ga", "Ga", "Ni", "Ni", "Ni", "Ni", "Ni", "Ni", "Ni", "Ni", "Ni", "Ni", "Ni", "Ni", "Ga", "Ga", "Ga", "Ga", "Ga", "Ga", "Ni", "Ni", "Ni", "Ni", "Ni", "Ni", "Ga", "Ga", "Ga", "Ga", "Ga", "Ga", "Ni", "Ni", "Ni", "Ni", "Ni", "Ni"], "cartesian_positions_angstrom": [[1.48, 3.031, -15.796], [-2.006, 3.722, -15.845], [-7.531, 14.806, -15.804], [-4.784, 9.281, -15.899], [-8.209, 9.968, -15.848], [-1.332, 8.57, -15.881], [-11.37, 13.008, -15.529], [-7.898, 12.321, -15.605], [1.784, 5.396, -15.548], [-5.162, 6.782, -15.682], [-1.715, 6.085, -15.611], [-4.412, 11.655, -15.652], [-9.451, 13.902, -14.476], [-0.46, 2.123, -14.466], [0.188, 6.976, -14.542], [-3.276, 7.692, -14.563], [-9.808, 11.487, -14.349], [-5.963, 13.211, -14.502], [-6.259, 10.793, -14.461], [-2.906, 10.1, -14.51], [-6.625, 8.375, -14.528], [-3.641, 5.258, -14.442], [3.345, 3.866, -14.3], [-0.133, 4.552, -14.379], [-2.042, 3.67, -13.377], [-7.552, 14.726, -13.314], [-8.176, 9.928, -13.389], [1.397, 2.995, -13.305], [-4.73, 9.267, -13.295], [-1.502, 8.561, -13.334], [-7.82, 12.343, -13.135], [-11.34, 13.147, -12.955], [-1.738, 6.212, -13.087], [-4.318, 11.727, -13.11], [1.765, 5.517, -12.988], [-5.144, 6.86, -13.155], [-3.65, 5.526, -12.009], [3.335, 4.251, -11.888], [-0.193, 4.945, -11.929], [0.207, 7.353, -12.025], [-6.073, 12.111, -11.747], [-6.645, 7.814, -11.728], [-9.675, 12.008, -11.907], [-2.017, 2.432, -10.439], [-6.244, 10.016, -10.123], [-2.002, 7.102, -10.265], [-10.398, 14.471, -10.611], [-2.112, 9.944, -9.984], [-6.178, 14.234, -10.127], [0.062, 6.33, -8.732], [0.061, 2.165, -8.836], [-4.223, 10.334, -8.494], [-4.054, 6.299, -8.632], [-8.302, 10.315, -8.534], [-8.401, 14.489, -8.781], [-8.359, 8.273, -7.182], [-8.363, 12.48, -7.29], [-4.047, 4.19, -7.291], [-4.162, 8.274, -7.174], [-0.028, 0.03, -7.43], [0.048, 4.215, -7.37], [-6.304, 12.466, -5.898], [-10.45, 12.465, -5.968], [-2.013, 8.31, -5.916], [-6.256, 8.291, -5.87], [2.102, 4.164, -5.976], [-1.994, 4.158, -5.931], [-6.231, 10.385, -4.323], [-10.385, 10.385, -4.323], [-2.077, 6.231, -4.323], [-6.231, 6.231, -4.323], [2.077, 2.077, -4.323], [-2.077, 2.077, -4.323], [-4.154, 10.385, -2.726], [-8.308, 10.385, -2.726], [0.0, 6.231, -2.726], [-4.154, 6.231, -2.726], [-8.308, 14.54, -2.726], [0.0, 2.077, -2.726], [-8.308, 8.308, -1.363], [-8.308, 12.462, -1.363], [-4.154, 4.154, -1.363], [-4.154, 8.308, -1.363], [0.0, 0.0, -1.363], [0.0, 4.154, -1.363], [-6.231, 12.462, 0.0], [-10.385, 12.462, 0.0], [-2.077, 8.308, 0.0], [-6.231, 8.308, 0.0], [2.077, 4.154, 0.0], [-2.077, 4.154, 0.0], [-6.231, 10.385, 1.597], [-10.385, 10.385, 1.597], [-2.077, 6.231, 1.597], [-6.231, 6.231, 1.597], [2.077, 2.077, 1.597], [-2.077, 2.077, 1.597], [-4.154, 10.385, 3.195], [-8.308, 10.385, 3.195], [0.0, 6.231, 3.195], [-4.154, 6.231, 3.195], [-8.308, 14.54, 3.195], [0.0, 2.077, 3.195], [-8.308, 8.308, 4.557], [-8.308, 12.462, 4.557], [-4.154, 4.154, 4.557], [-4.154, 8.308, 4.557], [0.0, 0.0, 4.557], [0.0, 4.154, 4.557], [-6.233, 12.521, 6.003], [-10.376, 12.437, 5.954], [-2.093, 8.412, 5.889], [-6.262, 8.378, 5.986], [2.096, 4.042, 5.933], [-2.066, 4.034, 5.861], [-2.067, 6.213, 7.208], [-1.974, 1.959, 7.487], [-2.122, 10.451, 7.586], [-10.378, 14.461, 7.622], [-6.278, 10.467, 7.632], [-6.329, 14.597, 7.667], [-0.044, 6.149, 8.83], [-4.03, 6.122, 8.901], [0.028, 1.882, 9.293], [-8.38, 10.6, 9.334], [-8.378, 14.734, 9.369], [-4.266, 10.34, 9.403], [-0.585, 4.141, 10.18], [0.12, 8.167, 10.257], [-7.082, 8.529, 10.271], [-3.312, 8.035, 10.299], [3.238, 4.187, 10.474], [-8.234, 12.416, 11.166], [1.516, 5.508, 11.508], [-5.104, 9.136, 11.484], [1.14, 3.025, 11.522], [-5.452, 6.673, 11.574], [-8.676, 9.857, 11.562], [-4.952, 11.646, 11.599], [-7.885, 14.746, 11.612], [-11.5, 13.078, 11.623], [-1.908, 6.09, 11.716], [-2.266, 3.744, 11.799], [-1.606, 8.446, 11.823], [-7.077, 8.09, 12.747], [-6.505, 12.952, 12.759], [-0.743, 1.894, 12.84], [-3.594, 7.43, 12.847], [-9.666, 13.596, 12.829], [0.002, 6.755, 12.923], [3.025, 3.597, 12.952], [-10.128, 11.192, 12.949], [-6.786, 10.49, 12.94], [-3.279, 9.818, 13.019], [-0.338, 4.287, 13.117], [-3.89, 4.993, 13.152], [-8.656, 9.643, 14.115], [-5.194, 8.962, 14.126], [1.187, 2.731, 14.163], [-4.856, 11.372, 14.143], [-1.963, 5.863, 14.245], [-11.668, 12.771, 14.187], [-7.877, 14.53, 14.18], [-5.52, 6.538, 14.193], [1.534, 5.178, 14.252], [-8.266, 12.057, 14.207], [-2.276, 3.452, 14.286], [-1.669, 8.285, 14.278], [-9.766, 13.662, 15.344], [-6.362, 12.962, 15.316], [-0.707, 1.908, 15.356], [-3.601, 7.431, 15.333], [-0.055, 6.755, 15.389], [-7.092, 8.114, 15.283], [-10.155, 11.189, 15.553], [-6.74, 10.481, 15.507], [3.048, 3.59, 15.548], [-3.915, 4.979, 15.624], [-0.388, 4.288, 15.628], [-3.297, 9.81, 15.536], [-11.691, 12.547, 16.779], [-8.267, 11.848, 16.761], [1.506, 4.938, 16.796], [-5.55, 6.314, 16.733], [-2.008, 5.627, 16.773], [-4.86, 11.158, 16.735], [-7.905, 14.279, 16.774], [-8.64, 9.423, 16.738], [1.146, 2.511, 16.786], [-1.707, 8.048, 16.77], [-2.322, 3.2, 16.799], [-5.211, 8.737, 16.719], [-9.808, 13.206, 17.99], [-6.388, 12.515, 17.976], [-0.774, 1.439, 17.996], [-3.637, 6.96, 17.911], [-0.11, 6.273, 17.952], [-7.114, 7.66, 17.933], [-10.189, 10.738, 18.201], [-6.765, 10.04, 18.177], [3.001, 3.125, 18.219], [-3.964, 4.5, 18.169], [-0.455, 3.817, 18.204], [-3.317, 9.344, 18.151], [-7.926, 14.055, 19.368], [-8.648, 9.206, 19.341], [1.099, 2.287, 19.368], [-1.729, 7.815, 19.29], [-2.38, 2.975, 19.33], [-5.206, 8.508, 19.294], [-11.716, 12.324, 19.365], [-8.286, 11.63, 19.352], [1.445, 4.709, 19.35], [-5.552, 6.084, 19.284], [-2.054, 5.396, 19.305], [-4.854, 10.934, 19.321], [-9.817, 13.219, 20.523], [-6.381, 12.524, 20.505], [-0.81, 1.447, 20.503], [-3.636, 6.982, 20.421], [-0.145, 6.289, 20.449], [-7.092, 7.679, 20.46], [-10.192, 10.747, 20.733], [-6.747, 10.055, 20.711], [2.983, 3.136, 20.741], [-3.984, 4.515, 20.654], [-0.497, 3.826, 20.699], [-3.3, 9.364, 20.661], [-11.75, 12.097, 21.94], [-8.305, 11.404, 21.928], [1.383, 4.477, 21.899], [-5.551, 5.874, 21.842], [-2.095, 5.174, 21.846], [-4.846, 10.72, 21.9], [-7.946, 13.836, 21.977], [-8.66, 8.99, 21.944], [1.055, 2.065, 21.95], [-1.753, 7.599, 21.83], [-2.432, 2.748, 21.883], [-5.198, 8.303, 21.871]]}, "structure_relaxed_in_r2scan": {"lattice_angstrom": [[4.154, 4.154, 0.0], [-12.462, 12.462, 0.0], [1.125, -2.705, 38.99]], "species": ["Ni", "Ni", "Ni", "Ni", "Ni", "Ni", "Ga", "Ga", "Ga", "Ga", "Ga", "Ga", "Ni", "Ni", "Ni", "Ni", "Ni", "Ni", "Ni", "Ni", "Ni", "Ni", "Ni", "Ni", "Ga", "Ga", "Ga", "Ga", "Ga", "Ga", "Ni", "Ni", "Ni", "Ni", "Ni", "Ni", "As", "As", "As", "Ni", "As", "As", "As", "In", "In", "In", "In", "In", "In", "As", "As", "As", "As", "As", "As", "Ga", "Ga", "Ga", "Ga", "Ga", "Ga", "As", "As", "As", "As", "As", "As", "In", "In", "In", "In", "In", "In", "As", "As", "As", "As", "As", "As", "Ga", "Ga", "Ga", "Ga", "Ga", "Ga", "As", "As", "As", "As", "As", "As", "In", "In", "In", "In", "In", "In", "As", "As", "As", "As", "As", "As", "Ga", "Ga", "Ga", "Ga", "Ga", "Ga", "As", "As", "As", "As", "As", "As", "In", "In", "In", "In", "In", "In", "As", "As", "As", "As", "As", "As", "Ga", "Ga", "Ga", "Ga", "Ni", "Ga", "Ga", "Ni", "Ni", "Ga", "Ni", "Ga", "Ni", "Ga", "Ga", "Ni", "Ni", "Ni", "Ni", "Ni", "Ni", "Ni", "Ni", "Ga", "Ga", "Ga", "Ga", "Ga", "Ga", "Ni", "Ni", "Ni", "Ni", "Ni", "Ni", "Ni", "Ni", "Ni", "Ni", "Ni", "Ni", "Ga", "Ga", "Ga", "Ga", "Ga", "Ga", "Ni", "Ni", "Ni", "Ni", "Ni", "Ni", "Ga", "Ga", "Ga", "Ga", "Ga", "Ga", "Ni", "Ni", "Ni", "Ni", "Ni", "Ni", "Ni", "Ni", "Ni", "Ni", "Ni", "Ni", "Ga", "Ga", "Ga", "Ga", "Ga", "Ga", "Ni", "Ni", "Ni", "Ni", "Ni", "Ni", "Ni", "Ni", "Ni", "Ni", "Ni", "Ni", "Ga", "Ga", "Ga", "Ga", "Ga", "Ga", "Ni", "Ni", "Ni", "Ni", "Ni", "Ni", "Ga", "Ga", "Ga", "Ga", "Ga", "Ga", "Ni", "Ni", "Ni", "Ni", "Ni", "Ni"], "cartesian_positions_angstrom": [[1.469, 3.027, -15.822], [-2.006, 3.722, -15.86], [-7.533, 14.807, -15.826], [-4.784, 9.282, -15.913], [-8.21, 9.964, -15.857], [-1.326, 8.575, -15.911], [-11.38, 13.0, -15.536], [-7.898, 12.311, -15.606], [1.785, 5.384, -15.56], [-5.163, 6.784, -15.692], [-1.713, 6.079, -15.619], [-4.414, 11.645, -15.65], [-9.464, 13.908, -14.506], [-0.467, 2.138, -14.48], [0.188, 6.995, -14.573], [-3.267, 7.709, -14.593], [-9.808, 11.498, -14.346], [-5.97, 13.224, -14.529], [-6.264, 10.796, -14.478], [-2.896, 10.109, -14.527], [-6.628, 8.392, -14.537], [-3.638, 5.276, -14.463], [3.33, 3.873, -14.318], [-0.126, 4.564, -14.383], [-2.047, 3.691, -13.382], [-7.562, 14.722, -13.326], [-8.177, 9.927, -13.394], [1.397, 2.988, -13.304], [-4.727, 9.284, -13.306], [-1.49, 8.572, -13.353], [-7.81, 12.354, -13.121], [-11.355, 13.136, -12.962], [-1.749, 6.231, -13.088], [-4.32, 11.733, -13.098], [1.766, 5.531, -12.998], [-5.142, 6.89, -13.172], [-3.667, 5.549, -11.996], [3.314, 4.232, -11.875], [-0.2, 4.958, -11.932], [0.217, 7.35, -12.053], [-6.066, 12.102, -11.717], [-6.652, 7.781, -11.696], [-9.662, 12.045, -11.885], [-2.056, 2.44, -10.421], [-6.244, 9.987, -10.132], [-1.97, 7.136, -10.285], [-10.4, 14.458, -10.6], [-2.114, 9.948, -9.93], [-6.16, 14.239, -10.138], [0.047, 6.308, -8.684], [0.046, 2.157, -8.828], [-4.236, 10.325, -8.466], [-4.025, 6.284, -8.626], [-8.294, 10.317, -8.524], [-8.387, 14.492, -8.774], [-8.36, 8.271, -7.18], [-8.353, 12.483, -7.289], [-4.049, 4.183, -7.279], [-4.155, 8.253, -7.169], [-0.029, 0.024, -7.425], [0.038, 4.202, -7.353], [-6.299, 12.468, -5.89], [-10.445, 12.466, -5.965], [-2.013, 8.313, -5.902], [-6.257, 8.29, -5.869], [2.1, 4.16, -5.97], [-1.999, 4.154, -5.913], [-6.231, 10.385, -4.323], [-10.385, 10.385, -4.323], [-2.077, 6.231, -4.323], [-6.231, 6.231, -4.323], [2.077, 2.077, -4.323], [-2.077, 2.077, -4.323], [-4.154, 10.385, -2.726], [-8.308, 10.385, -2.726], [0.0, 6.231, -2.726], [-4.154, 6.231, -2.726], [-8.308, 14.54, -2.726], [0.0, 2.077, -2.726], [-8.308, 8.308, -1.363], [-8.308, 12.462, -1.363], [-4.154, 4.154, -1.363], [-4.154, 8.308, -1.363], [0.0, 0.0, -1.363], [0.0, 4.154, -1.363], [-6.231, 12.462, 0.0], [-10.385, 12.462, 0.0], [-2.077, 8.308, 0.0], [-6.231, 8.308, 0.0], [2.077, 4.154, 0.0], [-2.077, 4.154, 0.0], [-6.231, 10.385, 1.597], [-10.385, 10.385, 1.597], [-2.077, 6.231, 1.597], [-6.231, 6.231, 1.597], [2.077, 2.077, 1.597], [-2.077, 2.077, 1.597], [-4.154, 10.385, 3.195], [-8.308, 10.385, 3.195], [0.0, 6.231, 3.195], [-4.154, 6.231, 3.195], [-8.308, 14.54, 3.195], [0.0, 2.077, 3.195], [-8.308, 8.308, 4.557], [-8.308, 12.462, 4.557], [-4.154, 4.154, 4.557], [-4.154, 8.308, 4.557], [0.0, 0.0, 4.557], [0.0, 4.154, 4.557], [-6.235, 12.52, 5.981], [-10.377, 12.426, 5.937], [-2.091, 8.418, 5.864], [-6.267, 8.367, 5.983], [2.094, 4.03, 5.922], [-2.065, 4.026, 5.844], [-2.051, 6.214, 7.182], [-1.996, 1.953, 7.479], [-2.132, 10.431, 7.586], [-10.383, 14.442, 7.623], [-6.276, 10.472, 7.627], [-6.317, 14.584, 7.672], [-0.054, 6.151, 8.821], [-4.02, 6.144, 8.851], [0.003, 1.88, 9.265], [-8.365, 10.612, 9.321], [-8.375, 14.722, 9.336], [-4.284, 10.338, 9.398], [-0.586, 4.127, 10.182], [0.122, 8.192, 10.221], [-7.088, 8.495, 10.256], [-3.311, 8.037, 10.285], [3.252, 4.167, 10.435], [-8.217, 12.384, 11.176], [1.535, 5.494, 11.469], [-5.121, 9.106, 11.466], [1.158, 3.002, 11.52], [-5.456, 6.666, 11.569], [-8.643, 9.857, 11.568], [-4.948, 11.636, 11.596], [-7.902, 14.709, 11.59], [-11.502, 13.065, 11.588], [-1.915, 6.09, 11.718], [-2.278, 3.729, 11.795], [-1.606, 8.43, 11.797], [-7.065, 8.075, 12.765], [-6.497, 12.941, 12.753], [-0.739, 1.88, 12.842], [-3.597, 7.41, 12.856], [-9.694, 13.587, 12.823], [0.01, 6.725, 12.919], [3.029, 3.584, 12.93], [-10.14, 11.176, 12.929], [-6.771, 10.476, 12.947], [-3.275, 9.799, 13.009], [-0.332, 4.265, 13.078], [-3.903, 4.974, 13.128], [-8.646, 9.653, 14.13], [-5.185, 8.968, 14.131], [1.188, 2.737, 14.174], [-4.844, 11.372, 14.146], [-1.965, 5.847, 14.226], [-11.675, 12.765, 14.179], [-7.885, 14.536, 14.168], [-5.515, 6.534, 14.199], [1.535, 5.164, 14.238], [-8.271, 12.051, 14.185], [-2.275, 3.446, 14.282], [-1.666, 8.287, 14.272], [-9.766, 13.664, 15.32], [-6.368, 12.974, 15.288], [-0.71, 1.917, 15.343], [-3.594, 7.442, 15.322], [-0.057, 6.764, 15.369], [-7.08, 8.127, 15.279], [-10.158, 11.193, 15.541], [-6.734, 10.498, 15.506], [3.045, 3.596, 15.54], [-3.913, 4.987, 15.621], [-0.385, 4.299, 15.611], [-3.287, 9.821, 15.543], [-11.69, 12.549, 16.772], [-8.271, 11.852, 16.762], [1.504, 4.941, 16.799], [-5.542, 6.326, 16.743], [-2.006, 5.634, 16.772], [-4.857, 11.169, 16.739], [-7.908, 14.285, 16.769], [-8.642, 9.432, 16.736], [1.146, 2.512, 16.787], [-1.703, 8.059, 16.775], [-2.324, 3.204, 16.8], [-5.202, 8.748, 16.73], [-9.813, 13.212, 18.001], [-6.391, 12.52, 17.984], [-0.776, 1.438, 18.006], [-3.633, 6.971, 17.926], [-0.113, 6.277, 17.962], [-7.116, 7.67, 17.943], [-10.191, 10.738, 18.212], [-6.765, 10.043, 18.19], [3.0, 3.125, 18.23], [-3.962, 4.503, 18.183], [-0.456, 3.817, 18.212], [-3.315, 9.352, 18.17], [-7.927, 14.065, 19.385], [-8.646, 9.221, 19.363], [1.098, 2.298, 19.386], [-1.724, 7.831, 19.305], [-2.377, 2.99, 19.347], [-5.2, 8.523, 19.316], [-11.716, 12.332, 19.381], [-8.286, 11.639, 19.371], [1.444, 4.719, 19.368], [-5.548, 6.101, 19.304], [-2.052, 5.411, 19.325], [-4.854, 10.949, 19.339], [-9.818, 13.236, 20.538], [-6.381, 12.542, 20.518], [-0.808, 1.466, 20.515], [-3.63, 7.008, 20.439], [-0.144, 6.314, 20.459], [-7.089, 7.7, 20.474], [-10.188, 10.763, 20.753], [-6.741, 10.071, 20.733], [2.983, 3.148, 20.754], [-3.979, 4.537, 20.678], [-0.494, 3.846, 20.718], [-3.295, 9.385, 20.686], [-11.755, 12.118, 21.965], [-8.304, 11.424, 21.96], [1.388, 4.499, 21.924], [-5.549, 5.898, 21.881], [-2.094, 5.199, 21.884], [-4.842, 10.74, 21.935], [-7.944, 13.858, 22.002], [-8.657, 9.008, 21.98], [1.054, 2.089, 21.979], [-1.75, 7.625, 21.864], [-2.426, 2.771, 21.908], [-5.197, 8.324, 21.904]]}}, {"contact_face": "(201)", "contact_strains_percent": [-0.3, -6.6], "area_angstrom2": 103.5, "formula": "As49Ga73In24Ni82", "electron_barrier_eV": 0.01, "hole_barrier_eV": 0.51, "interface_energy_J_per_m2": 1.09, "rough_electron_barriers_at_the_semiconductors_upper_and_lower_faces_from_the_field_in_its_middle_eV": [-0.1, 0.12], "k_mesh": [4, 2, 1], "largest_force_eV_per_angstrom": 0.049, "relaxation_settled": true, "thickest_mixed_layer_angstrom": 0.1, "contact_atoms": 133, "contact_atoms_over_3.6_angstrom_from_the_semiconductors": 86, "structure_from_the_learned_potential": {"lattice_angstrom": [[4.154, 4.154, 0.0], [-12.462, 12.462, 0.0], [3.566, -1.844, 37.876]], "species": ["Ga", "Ni", "Ni", "Ni", "Ga", "Ni", "Ga", "Ni", "Ga", "Ni", "Ga", "Ga", "Ni", "Ni", "Ni", "Ga", "Ga", "Ga", "Ni", "Ni", "Ni", "Ni", "Ni", "Ni", "Ga", "Ga", "Ga", "Ga", "Ni", "Ni", "Ga", "Ni", "Ga", "Ni", "Ni", "Ni", "Ni", "As", "As", "As", "As", "As", "As", "In", "In", "In", "In", "In", "In", "As", "As", "As", "As", "As", "As", "Ga", "Ga", "Ga", "Ga", "Ga", "Ga", "As", "As", "As", "As", "As", "As", "In", "In", "In", "In", "In", "In", "As", "As", "As", "As", "As", "As", "Ga", "Ga", "Ga", "Ga", "Ga", "Ga", "As", "As", "As", "As", "As", "As", "In", "In", "In", "In", "In", "In", "As", "As", "As", "As", "As", "As", "Ga", "Ga", "Ga", "Ga", "Ga", "Ga", "As", "As", "As", "As", "As", "As", "In", "In", "In", "In", "In", "In", "As", "As", "As", "As", "As", "As", "Ga", "Ga", "Ga", "Ga", "Ni", "As", "Ni", "Ni", "Ni", "Ga", "Ga", "Ga", "Ga", "Ga", "Ga", "Ni", "Ni", "Ni", "Ni", "Ga", "Ni", "Ga", "Ni", "Ni", "Ni", "Ga", "Ni", "Ni", "Ni", "Ga", "Ni", "Ni", "Ni", "Ga", "Ga", "Ni", "Ga", "Ni", "Ga", "Ga", "Ni", "Ni", "Ni", "Ni", "Ni", "Ni", "Ni", "Ga", "Ga", "Ga", "Ni", "Ni", "Ni", "Ga", "Ga", "Ga", "Ni", "Ni", "Ni", "Ni", "Ni", "Ni", "Ga", "Ga", "Ga", "Ni", "Ni", "Ni", "Ni", "Ni", "Ni", "Ga", "Ga", "Ga", "Ni", "Ni", "Ni", "Ga", "Ga", "Ga", "Ni", "Ni", "Ni", "Ni", "Ni", "Ni", "Ga", "Ga", "Ga", "Ni", "Ni", "Ni", "Ni", "Ni", "Ni", "Ga", "Ga", "Ga", "Ni", "Ni", "Ni"], "cartesian_positions_angstrom": [[2.357, 3.25, -15.88], [-7.492, 7.704, -15.891], [-10.25, 13.257, -15.888], [-1.237, 1.478, -15.875], [-7.315, 10.173, -15.875], [-0.605, 6.336, -15.867], [-3.499, 9.359, -15.872], [-4.04, 6.986, -15.866], [-4.637, 4.618, -15.846], [-6.734, 12.549, -15.862], [-0.7, 3.86, -15.843], [-10.352, 10.78, -15.836], [-2.532, 5.231, -14.749], [-12.189, 12.17, -14.755], [-5.23, 10.784, -14.72], [-5.622, 8.404, -14.639], [-8.33, 13.958, -14.634], [-2.813, 2.886, -14.58], [0.663, 2.241, -14.57], [-9.005, 9.136, -14.548], [-2.191, 7.758, -14.453], [-6.043, 6.074, -14.392], [-8.627, 11.625, -14.396], [1.065, 4.717, -14.382], [-0.782, 6.122, -13.364], [-3.98, 6.706, -13.354], [-10.487, 13.081, -13.367], [-1.036, 1.261, -13.291], [-0.925, 3.73, -13.258], [-4.364, 4.368, -13.233], [-3.562, 11.655, -13.234], [-10.628, 10.583, -13.222], [-6.478, 12.274, -13.243], [-7.053, 9.882, -13.242], [-3.916, 9.205, -13.125], [2.626, 2.977, -13.15], [-8.41, 13.464, -12.228], [-8.668, 11.112, -12.084], [0.984, 4.147, -12.018], [-2.075, 8.537, -11.917], [-2.584, 4.34, -11.785], [-7.975, 15.871, -11.838], [-5.724, 8.864, -11.641], [-10.354, 14.189, -10.532], [-6.222, 6.548, -10.258], [1.991, 6.201, -10.414], [-6.266, 13.731, -10.289], [-2.11, 6.419, -10.169], [-6.194, 10.866, -9.945], [0.01, 2.014, -8.874], [-8.351, 14.457, -8.735], [-8.403, 10.36, -8.616], [-4.178, 6.294, -8.604], [0.016, 6.253, -8.655], [-4.043, 10.458, -8.532], [-8.264, 8.358, -7.187], [-8.402, 12.459, -7.271], [-4.122, 4.171, -7.275], [-4.101, 8.343, -7.238], [-0.024, -0.038, -7.394], [0.018, 4.1, -7.38], [-6.267, 12.46, -5.922], [-10.46, 12.463, -5.928], [-2.03, 8.308, -5.904], [-6.177, 8.33, -5.88], [2.076, 4.143, -5.978], [-2.033, 4.144, -5.954], [-6.231, 10.385, -4.323], [-10.385, 10.385, -4.323], [-2.077, 6.231, -4.323], [-6.231, 6.231, -4.323], [2.077, 2.077, -4.323], [-2.077, 2.077, -4.323], [-4.154, 10.385, -2.726], [-8.308, 10.385, -2.726], [0.0, 6.231, -2.726], [-4.154, 6.231, -2.726], [-8.308, 14.54, -2.726], [0.0, 2.077, -2.726], [-8.308, 8.308, -1.363], [-8.308, 12.462, -1.363], [-4.154, 4.154, -1.363], [-4.154, 8.308, -1.363], [0.0, 0.0, -1.363], [0.0, 4.154, -1.363], [-6.231, 12.462, 0.0], [-10.385, 12.462, 0.0], [-2.077, 8.308, 0.0], [-6.231, 8.308, 0.0], [2.077, 4.154, 0.0], [-2.077, 4.154, 0.0], [-6.231, 10.385, 1.597], [-10.385, 10.385, 1.597], [-2.077, 6.231, 1.597], [-6.231, 6.231, 1.597], [2.077, 2.077, 1.597], [-2.077, 2.077, 1.597], [-4.154, 10.385, 3.195], [-8.308, 10.385, 3.195], [0.0, 6.231, 3.195], [-4.154, 6.231, 3.195], [-8.308, 14.54, 3.195], [0.0, 2.077, 3.195], [-8.308, 8.308, 4.557], [-8.308, 12.462, 4.557], [-4.154, 4.154, 4.557], [-4.154, 8.308, 4.557], [0.0, 0.0, 4.557], [0.0, 4.154, 4.557], [-6.21, 12.375, 5.918], [-10.401, 12.555, 5.89], [-2.112, 8.28, 5.942], [-6.184, 8.28, 6.005], [2.046, 4.18, 5.964], [-2.062, 4.107, 5.904], [-10.381, 10.401, 7.296], [-2.139, 6.159, 7.514], [1.999, 2.122, 7.584], [-6.2, 6.169, 7.607], [-6.128, 10.35, 7.638], [2.014, 6.249, 7.603], [-8.371, 10.62, 8.953], [-8.234, 14.645, 8.965], [-4.121, 5.193, 9.053], [-0.152, 6.734, 9.225], [-4.006, 10.56, 9.366], [-0.136, 2.323, 9.372], [-4.819, 12.802, 10.245], [-11.771, 12.52, 10.283], [1.119, 4.58, 10.315], [-8.296, 12.641, 10.466], [-2.894, 6.05, 10.831], [-4.966, 7.155, 11.021], [-1.09, 1.181, 11.458], [-7.243, 7.545, 11.502], [-0.451, 6.072, 11.462], [-1.107, 3.749, 11.604], [-3.702, 9.37, 11.632], [-6.717, 9.978, 11.744], [-9.588, 15.326, 11.743], [-10.511, 10.607, 11.841], [-3.985, 4.249, 11.762], [-6.463, 12.358, 11.863], [-10.122, 12.943, 11.875], [1.067, 4.339, 12.768], [-5.759, 5.74, 12.747], [-2.049, 7.534, 12.735], [-8.46, 11.314, 12.955], [0.708, 2.012, 12.927], [-2.652, 2.651, 12.939], [-5.399, 8.312, 12.992], [-8.178, 13.782, 13.037], [-8.715, 8.957, 13.064], [-12.045, 12.115, 13.155], [-4.964, 10.77, 13.201], [-2.243, 5.211, 13.154], [2.797, 5.184, 14.226], [-3.476, 8.968, 14.244], [-6.262, 14.525, 14.328], [-0.076, 8.28, 14.231], [-4.071, 6.601, 14.247], [-0.199, 5.816, 14.254], [-9.814, 15.176, 14.279], [-7.048, 7.213, 14.293], [-0.776, 3.414, 14.273], [-6.764, 12.174, 14.372], [-9.918, 12.744, 14.358], [-6.904, 9.72, 14.394], [-1.996, 7.203, 15.329], [0.714, 1.664, 15.416], [-4.69, 12.762, 15.491], [1.116, 4.171, 15.554], [-8.526, 11.126, 15.619], [-1.606, 9.723, 15.54], [-2.329, 4.871, 15.551], [-7.901, 15.949, 15.569], [-4.996, 10.428, 15.623], [1.502, 6.683, 15.696], [-8.178, 13.626, 15.747], [-5.36, 8.097, 15.723], [-0.302, 8.081, 16.806], [-10.014, 15.008, 16.843], [-7.152, 9.497, 16.905], [-0.435, 5.617, 16.837], [-10.138, 12.548, 16.868], [-3.129, 11.174, 16.889], [3.006, 4.926, 16.862], [-6.613, 11.863, 16.89], [-3.875, 6.315, 16.839], [-0.582, 3.15, 16.866], [-6.09, 14.24, 16.886], [-3.284, 8.687, 16.852], [-2.38, 4.544, 17.971], [-7.924, 15.63, 18.001], [-5.075, 10.1, 18.035], [0.756, 1.524, 18.151], [-4.721, 12.62, 18.172], [-1.985, 7.061, 18.125], [1.452, 6.366, 18.135], [-8.226, 13.3, 18.151], [-5.403, 7.767, 18.16], [1.13, 4.032, 18.288], [-8.528, 10.976, 18.301], [-1.592, 9.579, 18.277], [-0.668, 5.421, 19.399], [-10.358, 12.364, 19.425], [-3.376, 10.991, 19.441], [-0.814, 2.96, 19.437], [-6.325, 14.06, 19.433], [-3.526, 8.518, 19.435], [-9.798, 14.739, 19.44], [-6.972, 9.216, 19.456], [-0.096, 7.808, 19.412], [3.212, 4.65, 19.444], [-6.438, 11.592, 19.448], [-3.684, 6.034, 19.424], [1.399, 6.045, 20.572], [-8.267, 12.994, 20.572], [-5.459, 7.448, 20.586], [-7.901, 15.503, 20.753], [-5.082, 9.972, 20.755], [-2.368, 4.404, 20.719], [1.083, 3.707, 20.71], [-8.573, 10.655, 20.705], [-1.64, 9.256, 20.704], [0.769, 1.387, 20.864], [-4.718, 12.483, 20.858], [-1.979, 6.918, 20.819]]}, "structure_relaxed_in_r2scan": {"lattice_angstrom": [[4.154, 4.154, 0.0], [-12.462, 12.462, 0.0], [3.55, -1.788, 37.936]], "species": ["Ga", "Ni", "Ni", "Ni", "Ga", "Ni", "Ga", "Ni", "Ga", "Ni", "Ga", "Ga", "Ni", "Ni", "Ni", "Ga", "Ga", "Ga", "Ni", "Ni", "Ni", "Ni", "Ni", "Ni", "Ga", "Ga", "Ga", "Ga", "Ni", "Ni", "Ga", "Ni", "Ga", "Ni", "Ni", "Ni", "Ni", "As", "As", "As", "As", "As", "As", "In", "In", "In", "In", "In", "In", "As", "As", "As", "As", "As", "As", "Ga", "Ga", "Ga", "Ga", "Ga", "Ga", "As", "As", "As", "As", "As", "As", "In", "In", "In", "In", "In", "In", "As", "As", "As", "As", "As", "As", "Ga", "Ga", "Ga", "Ga", "Ga", "Ga", "As", "As", "As", "As", "As", "As", "In", "In", "In", "In", "In", "In", "As", "As", "As", "As", "As", "As", "Ga", "Ga", "Ga", "Ga", "Ga", "Ga", "As", "As", "As", "As", "As", "As", "In", "In", "In", "In", "In", "In", "As", "As", "As", "As", "As", "As", "Ga", "Ga", "Ga", "Ga", "Ni", "As", "Ni", "Ni", "Ni", "Ga", "Ga", "Ga", "Ga", "Ga", "Ga", "Ni", "Ni", "Ni", "Ni", "Ga", "Ni", "Ga", "Ni", "Ni", "Ni", "Ga", "Ni", "Ni", "Ni", "Ga", "Ni", "Ni", "Ni", "Ga", "Ga", "Ni", "Ga", "Ni", "Ga", "Ga", "Ni", "Ni", "Ni", "Ni", "Ni", "Ni", "Ni", "Ga", "Ga", "Ga", "Ni", "Ni", "Ni", "Ga", "Ga", "Ga", "Ni", "Ni", "Ni", "Ni", "Ni", "Ni", "Ga", "Ga", "Ga", "Ni", "Ni", "Ni", "Ni", "Ni", "Ni", "Ga", "Ga", "Ga", "Ni", "Ni", "Ni", "Ga", "Ga", "Ga", "Ni", "Ni", "Ni", "Ni", "Ni", "Ni", "Ga", "Ga", "Ga", "Ni", "Ni", "Ni", "Ni", "Ni", "Ni", "Ga", "Ga", "Ga", "Ni", "Ni", "Ni"], "cartesian_positions_angstrom": [[2.358, 3.234, -15.895], [-7.488, 7.685, -15.909], [-10.242, 13.244, -15.894], [-1.222, 1.466, -15.902], [-7.327, 10.147, -15.876], [-0.597, 6.325, -15.903], [-3.475, 9.335, -15.876], [-4.02, 6.975, -15.888], [-4.636, 4.601, -15.86], [-6.733, 12.525, -15.9], [-0.676, 3.844, -15.853], [-10.342, 10.76, -15.843], [-2.521, 5.241, -14.8], [-12.184, 12.172, -14.78], [-5.239, 10.777, -14.733], [-5.611, 8.395, -14.638], [-8.325, 13.956, -14.637], [-2.794, 2.895, -14.59], [0.674, 2.236, -14.571], [-9.025, 9.119, -14.558], [-2.163, 7.754, -14.435], [-6.02, 6.067, -14.423], [-8.629, 11.616, -14.402], [1.084, 4.718, -14.398], [-0.754, 6.119, -13.397], [-3.965, 6.694, -13.371], [-10.503, 13.082, -13.334], [-1.036, 1.279, -13.276], [-0.937, 3.768, -13.252], [-4.324, 4.369, -13.21], [-3.544, 11.637, -13.265], [-10.645, 10.582, -13.188], [-6.498, 12.272, -13.245], [-7.06, 9.871, -13.245], [-3.898, 9.201, -13.116], [2.64, 2.991, -13.183], [-8.437, 13.473, -12.235], [-8.667, 11.126, -12.068], [0.99, 4.14, -11.994], [-2.058, 8.558, -11.907], [-2.584, 4.279, -11.72], [-7.988, 15.899, -11.818], [-5.702, 8.89, -11.624], [-10.331, 14.188, -10.52], [-6.227, 6.577, -10.254], [1.967, 6.167, -10.367], [-6.305, 13.715, -10.324], [-2.126, 6.419, -10.19], [-6.202, 10.865, -9.928], [0.013, 2.012, -8.851], [-8.341, 14.478, -8.697], [-8.428, 10.369, -8.618], [-4.184, 6.294, -8.594], [-0.019, 6.243, -8.635], [-4.044, 10.471, -8.509], [-8.272, 8.379, -7.18], [-8.398, 12.461, -7.266], [-4.132, 4.164, -7.273], [-4.11, 8.349, -7.236], [-0.016, -0.031, -7.374], [0.005, 4.091, -7.369], [-6.269, 12.46, -5.912], [-10.456, 12.467, -5.913], [-2.039, 8.31, -5.898], [-6.182, 8.329, -5.876], [2.072, 4.147, -5.97], [-2.045, 4.142, -5.943], [-6.231, 10.385, -4.323], [-10.385, 10.385, -4.323], [-2.077, 6.231, -4.323], [-6.231, 6.231, -4.323], [2.077, 2.077, -4.323], [-2.077, 2.077, -4.323], [-4.154, 10.385, -2.726], [-8.308, 10.385, -2.726], [0.0, 6.231, -2.726], [-4.154, 6.231, -2.726], [-8.308, 14.54, -2.726], [0.0, 2.077, -2.726], [-8.308, 8.308, -1.363], [-8.308, 12.462, -1.363], [-4.154, 4.154, -1.363], [-4.154, 8.308, -1.363], [0.0, 0.0, -1.363], [0.0, 4.154, -1.363], [-6.231, 12.462, 0.0], [-10.385, 12.462, 0.0], [-2.077, 8.308, 0.0], [-6.231, 8.308, 0.0], [2.077, 4.154, 0.0], [-2.077, 4.154, 0.0], [-6.231, 10.385, 1.597], [-10.385, 10.385, 1.597], [-2.077, 6.231, 1.597], [-6.231, 6.231, 1.597], [2.077, 2.077, 1.597], [-2.077, 2.077, 1.597], [-4.154, 10.385, 3.195], [-8.308, 10.385, 3.195], [0.0, 6.231, 3.195], [-4.154, 6.231, 3.195], [-8.308, 14.54, 3.195], [0.0, 2.077, 3.195], [-8.308, 8.308, 4.557], [-8.308, 12.462, 4.557], [-4.154, 4.154, 4.557], [-4.154, 8.308, 4.557], [0.0, 0.0, 4.557], [0.0, 4.154, 4.557], [-6.211, 12.365, 5.902], [-10.4, 12.56, 5.878], [-2.111, 8.3, 5.925], [-6.179, 8.252, 5.993], [2.05, 4.174, 5.951], [-2.056, 4.08, 5.879], [-10.369, 10.399, 7.281], [-2.117, 6.155, 7.446], [1.987, 2.121, 7.592], [-6.159, 6.156, 7.646], [-6.123, 10.328, 7.619], [2.015, 6.228, 7.608], [-8.358, 10.592, 8.932], [-8.229, 14.64, 8.942], [-4.036, 5.163, 9.019], [-0.164, 6.718, 9.17], [-4.018, 10.538, 9.345], [-0.139, 2.344, 9.359], [-4.838, 12.765, 10.225], [-11.746, 12.532, 10.229], [1.129, 4.616, 10.324], [-8.322, 12.618, 10.436], [-2.965, 6.096, 10.87], [-5.013, 7.18, 10.995], [-1.058, 1.163, 11.451], [-7.262, 7.53, 11.548], [-0.467, 6.061, 11.429], [-1.053, 3.729, 11.65], [-3.705, 9.345, 11.619], [-6.713, 9.988, 11.742], [-9.582, 15.331, 11.743], [-10.52, 10.6, 11.831], [-3.975, 4.231, 11.74], [-6.478, 12.348, 11.852], [-10.137, 12.929, 11.856], [1.097, 4.326, 12.786], [-5.767, 5.722, 12.739], [-2.039, 7.521, 12.709], [-8.467, 11.293, 12.948], [0.726, 1.998, 12.931], [-2.65, 2.644, 12.935], [-5.432, 8.303, 12.986], [-8.192, 13.769, 13.022], [-8.713, 8.943, 13.041], [-12.034, 12.096, 13.178], [-4.952, 10.758, 13.213], [-2.266, 5.206, 13.153], [2.807, 5.19, 14.221], [-3.494, 8.953, 14.24], [-6.264, 14.511, 14.313], [-0.081, 8.267, 14.227], [-4.086, 6.596, 14.235], [-0.207, 5.815, 14.222], [-9.8, 15.177, 14.297], [-7.048, 7.205, 14.308], [-0.774, 3.422, 14.28], [-6.782, 12.165, 14.355], [-9.907, 12.737, 14.345], [-6.911, 9.716, 14.406], [-2.005, 7.198, 15.306], [0.721, 1.659, 15.408], [-4.705, 12.761, 15.471], [1.117, 4.175, 15.544], [-8.538, 11.133, 15.622], [-1.617, 9.716, 15.54], [-2.338, 4.872, 15.544], [-7.887, 15.954, 15.59], [-5.001, 10.428, 15.633], [1.497, 6.688, 15.686], [-8.174, 13.636, 15.744], [-5.365, 8.098, 15.735], [-0.319, 8.084, 16.81], [-10.025, 15.018, 16.856], [-7.177, 9.505, 16.912], [-0.442, 5.622, 16.828], [-10.134, 12.564, 16.885], [-3.135, 11.176, 16.904], [3.008, 4.934, 16.866], [-6.622, 11.871, 16.889], [-3.883, 6.322, 16.846], [-0.573, 3.154, 16.869], [-6.077, 14.247, 16.901], [-3.28, 8.688, 16.864], [-2.39, 4.559, 17.971], [-7.924, 15.641, 18.018], [-5.092, 10.111, 18.053], [0.754, 1.541, 18.167], [-4.73, 12.626, 18.185], [-1.99, 7.07, 18.134], [1.444, 6.38, 18.133], [-8.222, 13.31, 18.166], [-5.408, 7.776, 18.176], [1.13, 4.052, 18.298], [-8.527, 10.989, 18.336], [-1.593, 9.587, 18.303], [-0.686, 5.441, 19.418], [-10.372, 12.393, 19.449], [-3.394, 11.002, 19.46], [-0.827, 2.98, 19.448], [-6.327, 14.08, 19.463], [-3.533, 8.526, 19.468], [-9.8, 14.762, 19.463], [-6.98, 9.226, 19.479], [-0.096, 7.822, 19.436], [3.219, 4.673, 19.467], [-6.438, 11.61, 19.48], [-3.676, 6.048, 19.449], [1.395, 6.07, 20.583], [-8.279, 13.025, 20.598], [-5.472, 7.466, 20.615], [-7.902, 15.533, 20.786], [-5.096, 9.992, 20.788], [-2.373, 4.43, 20.754], [1.068, 3.736, 20.72], [-8.575, 10.681, 20.745], [-1.645, 9.272, 20.743], [0.769, 1.422, 20.913], [-4.721, 12.505, 20.894], [-1.979, 6.94, 20.87]]}}, {"contact_face": "(021)", "contact_strains_percent": [5.8, -6.9], "area_angstrom2": 69.0, "formula": "As34Ga46In17Ni51", "electron_barrier_eV": 0.05, "hole_barrier_eV": 0.47, "interface_energy_J_per_m2": 0.94, "rough_electron_barriers_at_the_semiconductors_upper_and_lower_faces_from_the_field_in_its_middle_eV": [-0.23, 0.32], "k_mesh": [4, 2, 1], "largest_force_eV_per_angstrom": 0.061, "relaxation_settled": true, "thickest_mixed_layer_angstrom": 0.6, "contact_atoms": 81, "contact_atoms_over_3.6_angstrom_from_the_semiconductors": 51, "structure_from_the_learned_potential": {"lattice_angstrom": [[4.154, 4.154, 0.0], [-8.308, 8.308, 0.0], [2.074, -0.265, 38.566]], "species": ["Ga", "Ga", "Ga", "Ni", "Ni", "Ga", "Ga", "Ga", "Ni", "Ni", "Ni", "Ni", "Ni", "Ni", "Ni", "Ni", "Ga", "Ga", "Ga", "Ni", "Ga", "Ni", "Ga", "As", "Ga", "As", "Ni", "In", "In", "In", "In", "As", "As", "As", "As", "Ga", "Ga", "Ga", "Ga", "As", "As", "As", "As", "In", "In", "In", "In", "As", "As", "As", "As", "Ga", "Ga", "Ga", "Ga", "As", "As", "As", "As", "In", "In", "In", "In", "As", "As", "As", "As", "Ga", "Ga", "Ga", "Ga", "As", "As", "As", "As", "In", "In", "In", "In", "As", "As", "As", "As", "Ga", "Ga", "Ga", "In", "As", "Ga", "As", "As", "As", "Ni", "Ni", "Ni", "Ni", "Ni", "Ni", "Ni", "Ni", "Ga", "Ga", "Ga", "Ga", "Ni", "Ni", "Ga", "Ga", "Ni", "Ni", "Ni", "Ni", "Ni", "Ni", "Ni", "Ni", "Ga", "Ga", "Ni", "Ni", "Ga", "Ga", "Ga", "Ga", "Ni", "Ni", "Ni", "Ni", "Ni", "Ni", "Ni", "Ni", "Ga", "Ga", "Ni", "Ni", "Ga", "Ga", "Ga", "Ga", "Ni", "Ni", "Ni", "Ni", "Ni", "Ni", "Ni", "Ni"], "cartesian_positions_angstrom": [[2.793, 4.341, -16.013], [-3.457, 6.359, -15.988], [0.025, 3.813, -15.884], [-7.302, 9.017, -15.761], [-1.078, 7.056, -15.751], [-1.91, 9.699, -15.665], [-4.884, 9.497, -15.499], [-2.82, 3.418, -15.54], [-0.841, 1.992, -14.569], [0.803, 5.526, -14.555], [-5.644, 7.488, -14.457], [-1.728, 5.187, -14.411], [-4.042, 11.395, -14.26], [-2.955, 7.883, -14.273], [1.727, 2.908, -14.426], [-4.283, 5.144, -13.987], [-7.299, 9.285, -13.365], [-0.722, 7.087, -13.28], [-0.174, 3.768, -13.105], [-4.914, 9.435, -12.996], [-2.429, 9.727, -12.949], [-2.474, 3.155, -12.931], [2.182, 4.925, -12.763], [-4.314, 7.154, -12.532], [-2.459, 5.302, -12.08], [-4.624, 11.482, -11.903], [-6.467, 7.685, -11.891], [-2.167, 2.474, -10.464], [-6.126, 9.597, -10.235], [-2.072, 7.037, -10.079], [-2.081, 9.993, -10.042], [-0.021, 2.083, -8.89], [0.056, 6.298, -8.695], [-4.115, 6.272, -8.544], [-4.213, 10.293, -8.534], [0.092, 8.316, -7.249], [-4.19, 8.291, -7.136], [-0.095, 0.039, -7.367], [0.041, 4.136, -7.402], [-2.031, 8.304, -5.895], [-6.331, 8.312, -5.914], [2.049, 4.16, -5.944], [-1.988, 4.15, -5.928], [-2.077, 6.231, -4.323], [-6.231, 6.231, -4.323], [2.077, 2.077, -4.323], [2.077, 6.231, -4.323], [0.0, 6.231, -2.726], [-4.154, 6.231, -2.726], [-4.154, 10.385, -2.726], [0.0, 2.077, -2.726], [0.0, 8.308, -1.363], [-4.154, 8.308, -1.363], [0.0, 0.0, -1.363], [0.0, 4.154, -1.363], [-2.077, 8.308, 0.0], [-6.231, 8.308, 0.0], [2.077, 4.154, 0.0], [-2.077, 4.154, 0.0], [-2.077, 6.231, 1.597], [-6.231, 6.231, 1.597], [2.077, 2.077, 1.597], [2.077, 6.231, 1.597], [0.0, 6.231, 3.195], [-4.154, 6.231, 3.195], [-4.154, 10.385, 3.195], [0.0, 2.077, 3.195], [0.0, 8.308, 4.557], [-4.154, 8.308, 4.557], [0.0, 0.0, 4.557], [0.0, 4.154, 4.557], [-2.05, 8.253, 6.004], [-6.207, 8.233, 5.891], [2.057, 4.198, 5.879], [-2.104, 4.222, 5.986], [2.041, 2.065, 7.332], [2.013, 6.256, 7.488], [-6.091, 6.2, 7.558], [-2.114, 6.233, 7.727], [-4.174, 10.497, 8.86], [-0.002, 1.951, 8.946], [0.051, 6.031, 9.254], [-4.179, 6.379, 9.421], [-4.431, 8.652, 10.327], [0.24, 3.86, 10.372], [-4.124, 12.412, 10.303], [0.17, 6.93, 11.718], [-6.41, 8.582, 11.801], [-4.311, 5.792, 11.874], [2.274, 3.745, 11.879], [-3.042, 9.173, 12.345], [-1.15, 3.297, 12.36], [1.157, 2.031, 13.191], [0.496, 4.752, 13.209], [-6.085, 6.863, 13.297], [-4.642, 10.745, 13.388], [-2.884, 4.562, 13.379], [-1.186, 8.261, 13.36], [2.903, 5.339, 13.424], [-3.433, 7.205, 13.579], [-1.428, 6.069, 14.367], [-7.829, 8.34, 14.581], [-5.153, 8.743, 14.603], [1.193, 6.656, 14.64], [-0.618, 3.169, 14.713], [-2.861, 9.355, 14.798], [1.819, 3.576, 14.952], [-4.558, 5.67, 14.999], [-4.564, 10.672, 16.064], [-2.476, 4.491, 15.986], [-6.257, 7.185, 16.054], [0.057, 5.111, 16.055], [-0.824, 7.739, 16.007], [2.863, 5.392, 16.071], [1.327, 1.56, 16.147], [-3.428, 7.434, 16.132], [-2.478, 9.299, 17.251], [-0.396, 3.106, 17.217], [-4.232, 5.628, 17.446], [1.99, 3.612, 17.426], [-5.22, 8.748, 17.42], [0.957, 6.786, 17.372], [-8.052, 8.227, 17.618], [-1.812, 6.163, 17.575], [-3.523, 7.634, 18.766], [2.683, 5.627, 18.678], [-0.868, 7.994, 18.763], [1.284, 1.748, 18.757], [-6.031, 6.922, 18.78], [0.204, 4.93, 18.726], [-4.372, 10.374, 18.836], [-2.261, 4.177, 18.78], [-4.002, 5.631, 19.969], [2.245, 3.628, 19.911], [-1.618, 6.168, 20.088], [-7.845, 8.24, 20.093], [-2.647, 9.278, 20.172], [-0.48, 3.065, 20.044], [-5.416, 8.656, 20.315], [0.785, 6.694, 20.242], [-0.943, 8.128, 21.401], [1.213, 1.906, 21.332], [-2.252, 4.27, 21.364], [-4.409, 10.528, 21.439], [-3.407, 7.394, 21.531], [2.797, 5.5, 21.414], [-5.778, 6.635, 21.673], [0.361, 4.71, 21.472]]}, "structure_relaxed_in_r2scan": {"lattice_angstrom": [[4.154, 4.154, 0.0], [-8.308, 8.308, 0.0], [2.082, -0.264, 38.54]], "species": ["Ga", "Ga", "Ga", "Ni", "Ni", "Ga", "Ga", "Ga", "Ni", "Ni", "Ni", "Ni", "Ni", "Ni", "Ni", "Ni", "Ga", "Ga", "Ga", "Ni", "Ga", "Ni", "Ga", "As", "Ga", "As", "Ni", "In", "In", "In", "In", "As", "As", "As", "As", "Ga", "Ga", "Ga", "Ga", "As", "As", "As", "As", "In", "In", "In", "In", "As", "As", "As", "As", "Ga", "Ga", "Ga", "Ga", "As", "As", "As", "As", "In", "In", "In", "In", "As", "As", "As", "As", "Ga", "Ga", "Ga", "Ga", "As", "As", "As", "As", "In", "In", "In", "In", "As", "As", "As", "As", "Ga", "Ga", "Ga", "In", "As", "Ga", "As", "As", "As", "Ni", "Ni", "Ni", "Ni", "Ni", "Ni", "Ni", "Ni", "Ga", "Ga", "Ga", "Ga", "Ni", "Ni", "Ga", "Ga", "Ni", "Ni", "Ni", "Ni", "Ni", "Ni", "Ni", "Ni", "Ga", "Ga", "Ni", "Ni", "Ga", "Ga", "Ga", "Ga", "Ni", "Ni", "Ni", "Ni", "Ni", "Ni", "Ni", "Ni", "Ga", "Ga", "Ni", "Ni", "Ga", "Ga", "Ga", "Ga", "Ni", "Ni", "Ni", "Ni", "Ni", "Ni", "Ni", "Ni"], "cartesian_positions_angstrom": [[2.793, 4.327, -16.01], [-3.474, 6.374, -15.972], [0.012, 3.809, -15.866], [-7.307, 9.008, -15.76], [-1.096, 7.061, -15.726], [-1.921, 9.716, -15.664], [-4.899, 9.508, -15.474], [-2.83, 3.402, -15.509], [-0.853, 1.961, -14.579], [0.776, 5.523, -14.537], [-5.624, 7.482, -14.47], [-1.737, 5.185, -14.44], [-4.041, 11.39, -14.236], [-2.989, 7.947, -14.302], [1.717, 2.905, -14.423], [-4.279, 5.105, -14.001], [-7.282, 9.276, -13.37], [-0.749, 7.076, -13.247], [-0.199, 3.747, -13.118], [-4.902, 9.443, -12.984], [-2.403, 9.724, -12.929], [-2.481, 3.159, -12.923], [2.183, 4.928, -12.778], [-4.337, 7.163, -12.515], [-2.472, 5.334, -12.126], [-4.669, 11.515, -11.867], [-6.492, 7.681, -11.891], [-2.154, 2.509, -10.451], [-6.122, 9.606, -10.257], [-2.021, 7.058, -10.122], [-2.074, 9.973, -10.042], [-0.002, 2.089, -8.869], [0.065, 6.294, -8.671], [-4.082, 6.261, -8.57], [-4.209, 10.282, -8.532], [0.102, 8.322, -7.249], [-4.181, 8.27, -7.146], [-0.083, 0.033, -7.372], [0.049, 4.136, -7.39], [-2.024, 8.305, -5.894], [-6.321, 8.306, -5.913], [2.059, 4.161, -5.939], [-1.984, 4.15, -5.92], [-2.077, 6.231, -4.323], [-6.231, 6.231, -4.323], [2.077, 2.077, -4.323], [2.077, 6.231, -4.323], [0.0, 6.231, -2.726], [-4.154, 6.231, -2.726], [-4.154, 10.385, -2.726], [0.0, 2.077, -2.726], [0.0, 8.308, -1.363], [-4.154, 8.308, -1.363], [0.0, 0.0, -1.363], [0.0, 4.154, -1.363], [-2.077, 8.308, 0.0], [-6.231, 8.308, 0.0], [2.077, 4.154, 0.0], [-2.077, 4.154, 0.0], [-2.077, 6.231, 1.597], [-6.231, 6.231, 1.597], [2.077, 2.077, 1.597], [2.077, 6.231, 1.597], [0.0, 6.231, 3.195], [-4.154, 6.231, 3.195], [-4.154, 10.385, 3.195], [0.0, 2.077, 3.195], [0.0, 8.308, 4.557], [-4.154, 8.308, 4.557], [0.0, 0.0, 4.557], [0.0, 4.154, 4.557], [-2.055, 8.258, 5.985], [-6.21, 8.227, 5.878], [2.057, 4.203, 5.871], [-2.101, 4.234, 5.971], [2.052, 2.059, 7.316], [2.002, 6.266, 7.484], [-6.089, 6.202, 7.559], [-2.121, 6.246, 7.732], [-4.177, 10.482, 8.85], [0.004, 1.93, 8.914], [0.049, 6.039, 9.246], [-4.189, 6.378, 9.426], [-4.423, 8.65, 10.356], [0.229, 3.851, 10.334], [-4.146, 12.399, 10.302], [0.195, 6.906, 11.741], [-6.425, 8.587, 11.789], [-4.284, 5.786, 11.895], [2.238, 3.75, 11.874], [-3.043, 9.205, 12.379], [-1.089, 3.195, 12.344], [1.101, 2.05, 13.137], [0.433, 4.758, 13.255], [-6.037, 6.872, 13.302], [-4.676, 10.783, 13.373], [-2.784, 4.578, 13.326], [-1.156, 8.265, 13.377], [2.866, 5.278, 13.467], [-3.409, 7.211, 13.589], [-1.446, 6.098, 14.437], [-7.811, 8.328, 14.584], [-5.123, 8.764, 14.575], [1.174, 6.688, 14.613], [-0.646, 3.156, 14.734], [-2.837, 9.373, 14.82], [1.804, 3.543, 14.954], [-4.526, 5.664, 15.005], [-4.57, 10.687, 16.074], [-2.496, 4.49, 15.994], [-6.21, 7.192, 16.045], [0.077, 5.103, 16.061], [-0.806, 7.749, 16.045], [2.844, 5.389, 16.073], [1.347, 1.532, 16.151], [-3.415, 7.443, 16.145], [-2.474, 9.316, 17.249], [-0.381, 3.096, 17.206], [-4.226, 5.64, 17.457], [1.985, 3.61, 17.432], [-5.2, 8.752, 17.419], [0.979, 6.77, 17.366], [-8.049, 8.22, 17.614], [-1.807, 6.151, 17.576], [-3.512, 7.636, 18.774], [2.696, 5.623, 18.674], [-0.867, 7.993, 18.76], [1.287, 1.737, 18.746], [-6.027, 6.936, 18.78], [0.205, 4.93, 18.728], [-4.378, 10.38, 18.83], [-2.273, 4.17, 18.782], [-3.997, 5.631, 19.965], [2.241, 3.623, 19.901], [-1.613, 6.157, 20.083], [-7.854, 8.243, 20.091], [-2.656, 9.298, 20.164], [-0.492, 3.07, 20.039], [-5.427, 8.663, 20.316], [0.775, 6.696, 20.251], [-0.958, 8.139, 21.39], [1.192, 1.917, 21.319], [-2.244, 4.263, 21.373], [-4.424, 10.531, 21.432], [-3.41, 7.406, 21.503], [2.788, 5.501, 21.403], [-5.777, 6.632, 21.658], [0.359, 4.706, 21.464]]}}], "notes_on_the_results": {"notes": ["at electron barriers under 0.17 eV the Fermi level is inside r²SCAN's own conduction band, whose electrons may hold the barrier up", "the search could add or remove atoms at the chemical potentials given, as if from a reservoir, and the interface energy includes what that gained; had the two crystals been their only source, with pure elements left over or the alloy's proportions shifted, the same cells would give 1.07 J/m², or less if those elements reacted in turn", "along (001) this ordered alloy is a stack of pure planes, and the search tried only three of each face's four endings, so which parent compound's layer meets the contact, and a surplus of up to a plane, may come from that limit or from only a slight preference", "the calculated gap is 0.2 to 0.4 eV narrower than the measured one"]}, "run_times": ["structure search with the learned potential PET-MAD, 4 runs (143 to 240 atoms): 844 to 1,675 s each on 16 vCPUs (AMD EPYC).", "r²SCAN relaxation in our DFT code, 2 runs (228 to 240 atoms): 353 to 404 s each on 60 vCPUs (AMD EPYC, Intel Xeon).", "r²SCAN single point in our DFT code (240 atoms): 2,777 s on 60 vCPUs (Intel Xeon).", "r²SCAN single point in our DFT code (228 atoms): 375 s on 60 vCPUs (Intel Xeon).", "r²SCAN relaxation in our DFT code (148 atoms): 191 s on 16 vCPUs (AMD EPYC).", "r²SCAN single point in our DFT code (148 atoms): 198 s on 16 vCPUs (AMD EPYC)."]}